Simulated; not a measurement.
{"formula": "Fe3Sn2", "space_group": "Pnma", "property": "plasma frequency and Fermi velocity", "method": {"name": "r²SCAN", "program": "The DFT code and BoltzTraP2 26.3.1", "known_error": "In our tests on 28 metals, its plasma frequencies missed the measured ones by 13% in the median and were mostly too high, most of all in the magnets Fe and FeSn, at 1.7 and 2.6 times the measured."}, "notes": ["BoltzTraP2 interpolated the bands from 5382 irreducible k-points. The sums over the Fermi surface are at 300 K, without spin–orbit coupling. The plasma frequency is Drude's, unscreened. All electrons are taken to have one mean free path λ, which isn't calculated. Correlations that make electrons heavier are left out.", "These are the figures of the magnetic order that is given, and can change much with that order.", "The remaining notes are on the crystal's structure and ground state.", "r²SCAN puts the magnetic metals Cr, Fe and Co too low in energy beside many of their compounds, so one that has been made can seem unstable, most of all where that element is among its competing phases. r²SCAN puts grey tin, the reference for Sn, about 0.1 eV per atom too far below white tin, the metal (against the real difference in Mehl et al., arXiv:2010.07168). So a metal's formation energy can be about 0.1 eV too high for each Sn atom, as our fit to measured intermetallics also finds, with a wide scatter. That changes its energy above the hull only where elemental Sn is a competing phase.", "r²SCAN can give a metal moments that are too large, or that the real one lacks, and can choose the wrong order."], "caution": "The crystal's structure or ground state is in some doubt; see the notes after the results.", "structure": {"cell": {"a": 7.304, "b": 5.263, "c": 8.407}, "sites": [["Fe", "4c", 0.0899, 0.25, 0.1298], ["Fe", "8d", 0.2217, 0.5127, 0.8732], ["Sn", "4c", 0.396, 0.25, 0.6455], ["Sn", "4c", 0.4456, 0.25, 0.0844]], "relaxed_in": "r²SCAN", "starting_structure": "a guess, made by putting other elements into another crystal's structure, and relaxing or resizing it with learned potentials"}, "values": {"plasma_frequency_eV": 3.72, "rms_fermi_velocity_1e5_m_per_s": 4.38, "resistivity_times_mean_free_path_1e-16_ohm_m2": 20.7, "lowest_plasma_frequency_eV": 3.47, "highest_plasma_frequency_eV": 4.03, "resistivity_times_mean_free_path_along_best_axis_1e-16_ohm_m2": 19.5, "resistivity_times_mean_free_path_along_worst_axis_1e-16_ohm_m2": 21.5, "spin_polarisation_of_current_percent": 76}, "ground_state": {"method": "r²SCAN", "program": "dft", "energy_above_hull_meV_per_atom": 89, "magnetic_order": "ferromagnetic"}, "notes_on_the_results": {"notes": ["The plasma frequency is 4.03 eV along c, 3.63 along b and 3.47 along a, with a root mean square of 3.72.", "The resistivity times λ is 19.5 × 10⁻¹⁶ Ω m² along b, 21.3 along a and 21.5 along c, with a harmonic mean of 20.7.", "The mean plasma frequency is 3.49 eV for the majority spin and 1.28 eV for the minority spin, which add in squares. In these sums the two spins have 0.12 and 0.32 states per eV and atom, with root-mean-square velocities of 7.80 and 1.78 × 10⁵ m/s. With one relaxation time, the current's spin polarisation is 76%, in favour of the majority spin.", "The remaining notes are on the crystal's structure and ground state.", "Another structure of this formula, one from the Materials Project in space group R-3m, lies 18 meV per atom below the crystal."]}, "run_times": {"this_property": ["r²SCAN single point with band energies, 45 runs (20 atoms, 280 k-points, spin-polarised): from 34 s (bands at 54 k-points) to 3.6 min (bands at 160 k-points) on 16 vCPUs, summing to 87 min.", "BoltzTraP2, band interpolation and Boltzmann transport, 5 runs (20 atoms): from 9 s (20 bands, 54 irreducible k-points) to 30 s (22 bands, 1,976 irreducible k-points) on 4 vCPUs (AMD EPYC), summing to 76 s.", "BoltzTraP2, band interpolation and Boltzmann transport (20 atoms, 22 bands, 5,382 irreducible k-points): 1.9 min on 32 vCPUs (AMD EPYC).", "Together these used 24 vCPU-hours."]}}